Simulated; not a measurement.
{"formula": "Y2ZnAl", "space_group": "P4/mmm", "property": "relaxed structure and formation energy", "method": {"name": "r²SCAN", "program": "dft", "known_error": "On alloys and other crystals with few anions or none in our tests, it missed measured formation enthalpies by 0.05 eV per atom and volumes by 1.5% on average. Its competing phases and elements may have used any of our builds. Put on one zero, their energies agreed within 0.13 meV per atom in nine of ten, but about one magnetic run in fifty ended in another state."}, "notes": ["A learned potential took the relaxation's first steps, and DFT finished it. No distortion of lower symmetry was looked for, except any that an order of spins or orbitals brings, so the crystal may be unstable against one.", "The hull is built from a list of measured and predicted phases of these elements, in the same method. Most of those were relaxed by a learned potential and then loosely by DFT, which in a few left the potential's cell as it was.", "In our tests the cohesive energies of 22 transition metals missed by 0.4 eV per atom on average, and a compound carries its elements' errors in proportion.", "The states at the Fermi level are averaged over about 0.1 eV.", "The formation energy is relative to hcp Y (ferromagnetic in r²SCAN, unlike the real metal; the moments lower that metal by about 40 meV per Y atom), hcp Zn and fcc Al."], "structure": {"cell": {"a": 3.564, "c": 7.253}, "sites": [["Y", "2g", 0, 0, 0.2439], ["Zn", "1c", 0.5, 0.5, 0], ["Al", "1d", 0.5, 0.5, 0.5]], "relaxed_in": "r²SCAN", "before_relaxation": {"source": "a calculated one from the Open Quantum Materials Database", "space_group": "P4/mmm", "cell": {"a": 3.566, "c": 7.272}, "sites": [["Y", "2g", 0, 0, 0.2453], ["Zn", "1c", 0.5, 0.5, 0], ["Al", "1d", 0.5, 0.5, 0.5]]}}, "values": {"formation_energy_eV_per_atom": -0.43, "energy_above_hull_meV_per_atom": 3, "cohesive_energy_eV_per_atom": 3.76, "band_gap_eV": 0.0, "states_at_fermi_level_per_eV_per_atom": 0.52, "unenhanced_sommerfeld_coefficient_mJ_per_K2_per_mol_of_atoms": 1.21, "density_g_per_cm3": 4.87, "volume_Å3_per_atom": 23.04, "magnetic_order": "none", "dimensions_of_bonding": 3, "is_polar": false, "nearest_neighbours_Å": {"Y–Zn": 3.08, "Y–Al": 3.13}, "neighbours": {"Y": "4 Zn at 3.08 Å, 4 Al at 3.13 Å and 5 Y (1 at 3.54 and 4 at 3.56 Å)", "Zn": "8 Y at 3.08 Å [cube]", "Al": "8 Y at 3.13 Å"}, "shortest_distances_of_other_pairs_Å": {"Zn–Zn": 3.56, "Al–Al": 3.56, "Zn–Al": 3.63}, "lowest_mixture_of_other_formulas": [{"formula": "YAl", "space_group": "Pbcm", "share_of_atoms": 0.5, "formation_energy_eV_per_atom": -0.479, "structure_is_by_analogy": true}, {"formula": "YZn", "space_group": "Pm-3m", "share_of_atoms": 0.5, "formation_energy_eV_per_atom": -0.386}], "energy_above_that_mixture_meV_per_atom": 3}, "notes_on_the_results": {"notes": ["Another structure of this formula, one from the Materials Project in space group Fm-3m, lies 3 meV per atom above the crystal, which counts as a tie, and has nearly the same volume.", "No lower state came from starting with parallel or opposed spins."]}, "run_times": {"relaxation_and_ground_state": ["The learned potential PET-MAD, first guess at the structure, which DFT may not use (4 atoms): 10 s on 4 vCPUs (AMD EPYC).", "r²SCAN single point, 12 runs: from 3 s (4 atoms, 384 k-points, light settings) to 18 s (4 atoms, 384 k-points, spin-polarised, light settings) on 4 vCPUs, summing to 1.8 min.", "r²SCAN relaxation (4 atoms, 432 k-points, 4 steps): 6 s on 4 vCPUs (AMD EPYC).", "r²SCAN relaxation (4 atoms, 2,366 k-points, 5 steps): 10 s on 16 vCPUs (AMD EPYC).", "r²SCAN single point with band energies (4 atoms, 486 k-points, bands at 234 k-points): 9 s on 4 vCPUs (AMD EPYC).", "Together these used 12 vCPU-minutes."]}}